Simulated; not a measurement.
{"formula": "Y4Ir", "space_group": "I4/m", "property": "relaxed structure and formation energy", "method": {"name": "r²SCAN", "program": "dft", "known_error": "On alloys and other crystals with few anions or none in our tests, it missed measured formation enthalpies by 0.05 eV per atom and volumes by 1.5% on average. Its competing phases and elements may have used any of our builds. Put on one zero, their energies agreed within 0.13 meV per atom in nine of ten, but about one magnetic run in fifty ended in another state."}, "notes": ["A learned potential took the relaxation's first steps, and DFT finished it. No distortion of lower symmetry was looked for, except any that an order of spins or orbitals brings, so the crystal may be unstable against one.", "The values with spin–orbit coupling rest on a further run, with no atom moved and the spins started along c. All the others leave it out.", "The hull is built from a list of measured and predicted phases of these elements, in the same method. Most of those were relaxed by a learned potential and then loosely by DFT, which in a few left the potential's cell as it was.", "In our tests the cohesive energies of 22 transition metals missed by 0.4 eV per atom on average, and a compound carries its elements' errors in proportion.", "The states at the Fermi level are averaged over about 0.1 eV.", "The formation energy is relative to hcp Y (ferromagnetic in r²SCAN, unlike the real metal; the moments lower that metal by about 40 meV per Y atom) and fcc Ir.", "Our list of phases has no other structure of this formula, so none was compared."], "caution": "Some of these results are doubtful; see the notes after them.", "values": {"formation_energy_eV_per_atom": -0.402, "energy_above_hull_meV_per_atom": 78, "cohesive_energy_eV_per_atom": 5.12, "band_gap_eV": 0.0, "states_at_fermi_level_per_eV_per_atom": 0.82, "unenhanced_sommerfeld_coefficient_mJ_per_K2_per_mol_of_atoms": 1.94, "density_g_per_cm3": 6.44, "volume_Å3_per_atom": 28.24, "magnetic_order": "antiferromagnetic", "kind_of_order_is_decided_in_this_method": true, "net_moment_μB_per_formula_unit": 0.0, "formation_energy_with_spin_orbit_eV_per_atom": -0.393, "band_gap_with_spin_orbit_eV": 0.0, "states_at_fermi_level_with_spin_orbit_per_eV_per_atom": 0.82, "dimensions_of_bonding": 3, "is_polar": false, "nearest_neighbours_Å": {"Y–Ir": 2.95}, "neighbours": {"Y": "2 Ir at 2.95 Å (74° apart) and 10 Y at 3.32 to 3.68 Å [distorted anticuboctahedron]", "Ir": "8 Y at 2.95 Å [cube]"}, "shortest_distances_of_other_pairs_Å": {"Ir–Ir": 3.57}, "lowest_mixture_of_other_formulas": [{"formula": "Y5Ir2", "space_group": "C2/c", "share_of_atoms": 0.7, "formation_energy_eV_per_atom": -0.685, "structure_is_from": "the Materials Project"}, {"formula": "Y", "share_of_atoms": 0.3}], "energy_above_that_mixture_meV_per_atom": 78}, "structure": {"cell": {"a": 8.895, "c": 3.57}, "sites": [["Y", "8h", 0.2458, 0.4282, 0], ["Ir", "2a", 0, 0, 0]], "relaxed_in": "r²SCAN", "before_relaxation": {"source": "a calculated one from the Alexandria database", "space_group": "I4/m", "cell": {"a": 8.808, "c": 3.596}, "sites": [["Y", "8h", 0.2436, 0.425, 0], ["Ir", "2a", 0, 0, 0]]}}, "notes_on_the_results": {"notes": ["DFT often gives a metal weak moments that the real one lacks, so this one's may not be real."]}, "run_times": {"relaxation_and_ground_state": ["The learned potential PET-MAD, first guess at the structure, which DFT may not use (5 atoms): 10 s on 4 vCPUs (AMD EPYC).", "r²SCAN single point, 8 runs (5 atoms): from 11 s (375 k-points, light settings) to 68 s (375 k-points, spin-polarised, light settings) on 4 vCPUs (Intel Xeon), summing to 4.1 min.", "r²SCAN single point, 4 runs (10 atoms, spin-polarised): from 8 s to 24 s (both of those: 192 k-points, light settings) on 16 vCPUs (Intel Xeon), summing to 67 s.", "r²SCAN relaxation, 2 runs (spin-polarised): 17 s (5 atoms, 324 k-points, 5 steps) and 28 s (10 atoms, 126 k-points, 4 steps) on 16 vCPUs (Intel Xeon).", "r²SCAN single point with band energies (10 atoms, 324 k-points, bands at 111 k-points, spin-polarised): 29 s on 16 vCPUs (Intel Xeon).", "r²SCAN single point with density of states (10 atoms, 64 k-points, 512-point k-mesh for the density of states, spin-polarised): 17 s on 16 vCPUs (Intel Xeon).", "r²SCAN+SOC single point with density of states (10 atoms, 64 k-points, 512-point k-mesh for the density of states): 2.2 min on 16 vCPUs (Intel Xeon).", "Together these used 94 vCPU-minutes."]}}